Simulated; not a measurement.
{"material": "amorphous Ti₁O₁.₇₁N₀.₁₉ on InGaAs₂", "family": "amorphous insulators on silicon, germanium and other cubic channels", "design": {"channel": "InGaAs2", "host": "Ti", "guest": null, "share": 0.5, "nitrogen": 0.1}, "what": "one periodic stack of amorphous Ti₁O₁.₇₁N₀.₁₉ and InGaAs₂(001), with two interfaces", "formula": "Ga24In24Ti50As40N10O97", "method": "A stack is periodic, with two abrupt interfaces on InGaAs₂(001), and has no native oxide, interlayer, hydrogen or fixed charge. Both of the channel's faces end in Ga and In. The insulator has just enough extra anions to take the electrons of the faces' cut bonds. The channel is an unstrained, ordered cell of eight atoms, and not a random alloy. The insulator was melted and quenched between the faces by the learned potential PET-MAD, with every mass set to 25 u, under restraints that keep the channel whole, its back bonds free of anions, the anions apart and the film unpolarised. Then r²SCAN relaxed it for up to about eight steps at one k-point, with the channel's inner planes held, and lined up the two sides by the potentials at their atoms. The insulator's edges are medians over 6 cells of the glass alone, which PET-MAD quenched and r²SCAN relaxed. They are from PBE0 with 1/ε∞ of exact exchange, in one snapshot of PET-MAD's zero-point and 300 K vibrations. The channel's edges are HSE06's at r²SCAN's lattice, with the valence edge raised as spin–orbit coupling raises r²SCAN's. The code is our DFT code, but for the channel's lattice and spin–orbit shift and the glass's ε∞, which are VASP's.", "check_against_measurements": {"summary": "This method failed its check, against internal photoemission from one group on 12 channels and photoemission from seven groups on silicon. Between channels, a change in the insulator's conduction edge over the channel's valence edge was 0.68 eV off (root mean square), where 0.5 was allowed and predicting no change gives 0.70. A change of insulator was 0.69 eV off for electrons, against 0.64, and 0.87 for holes, against 0.92. Without silica, both were about twice as far off as predicting no change. Against internal photoemission, the conduction edges of insulators other than silica lay 0.5 eV too low on silicon, on average, and 0.5 eV too high on germanium. Barriers for holes were 0.7 eV too high on average, and Al₂O₃'s and HfO₂'s on silicon 0.9 to 2.3 eV too high. Nine of the alloy channels weren't compared, SiGe among them. The channel's gap, which the barrier for electrons subtracts, is unchecked, as are the density, the permittivity and the bonds.", "properties": {}}, "caveats": ["The potential feels no long-range field, and it sets where the ions near the interface end up, and so the interface's dipole. Melting eight pairs again in r²SCAN moved their mean barriers by up to 0.7 eV, and the standard errors leave that out.", "A stack has a gap if r²SCAN gives it over 0.3 eV at its one k-point. The others are averaged in, and the mean is unsound if they are the majority.", "By our own rule, a cell is partly crystallised if its cations' strongest Bragg peak is over half a perfect crystal's. Glassy ones have 0.15 to 0.4 of it, and some lie between.", "The hybrid's gaps of these glasses can miss those of real films by about 2 eV either way. Silica's is 9.9 eV against a measured 8.9 (Afanas'ev and Stesmans, 2000)."], "this_stack": {"electron_barrier_ev": 0.974, "hole_barrier_ev": 2.417, "r2scan_gap_at_one_k_point_ev": 0.961}, "mean_of_all_stacks": {"electron_barrier_ev": 1.251, "hole_barrier_ev": 2.14, "percent_with_a_gap": 100.0}, "partly_crystallised": false, "strongest_bragg_peak_of_the_cations": 0.279, "mean_atom_of_the_channel_faces": {"bonds_to_insulator_anions": 2.375, "bonds_to_insulator_cations": 0.188, "bonds_along_the_face": 0.0, "share_with_under_four_bonds": 0.0}, "largest_force_left_ev_angstrom": 0.286, "quench_ps": 13.8, "structure_from_learned_potential": {"lattice_angstrom": [[11.782, 0.0, 0.0], [0.0, 11.782, 0.0], [0.0, 0.0, 32.614]], "sites_fractional": [["Ga", 0.9521, 0.0011, 0.4467], ["In", 0.2763, 0.2764, 0.4525], ["Ga", 0.9988, 0.5248, 0.4523], ["In", 0.2149, 0.7267, 0.4504], ["Ga", 0.5066, 0.0263, 0.445], ["In", 0.7206, 0.2679, 0.4687], ["Ga", 0.4688, 0.5049, 0.4385], ["In", 0.7349, 0.7941, 0.4695], ["As", 0.1062, 0.3754, 0.4085], ["As", 0.3735, 0.1323, 0.4028], ["As", 0.0933, 0.8745, 0.4092], ["As", 0.364, 0.6369, 0.3988], ["As", 0.6165, 0.3821, 0.4077], ["As", 0.8581, 0.1466, 0.4063], ["As", 0.613, 0.8779, 0.4076], ["As", 0.8681, 0.6474, 0.4129], ["Ga", 0.9972, 0.2475, 0.3625], ["In", 0.238, 0.9924, 0.3626], ["Ga", 0.9922, 0.7473, 0.3624], ["In", 0.2386, 0.4902, 0.3598], ["Ga", 0.5032, 0.2529, 0.3611], ["In", 0.7501, 0.0013, 0.3611], ["Ga", 0.4997, 0.7517, 0.3603], ["In", 0.7551, 0.5074, 0.3635], ["As", 0.1151, 0.125, 0.3161], ["As", 0.385, 0.375, 0.3161], ["As", 0.1151, 0.625, 0.3161], ["As", 0.385, 0.875, 0.3161], ["As", 0.6151, 0.125, 0.3161], ["As", 0.885, 0.375, 0.3161], ["As", 0.6151, 0.625, 0.3161], ["As", 0.885, 0.875, 0.3161], ["Ga", 0.0, 0.0, 0.2709], ["In", 0.25, 0.25, 0.2709], ["Ga", 0.0, 0.5, 0.2709], ["In", 0.25, 0.75, 0.2709], ["Ga", 0.5, 0.0, 0.2709], ["In", 0.75, 0.25, 0.2709], ["Ga", 0.5, 0.5, 0.2709], ["In", 0.75, 0.75, 0.2709], ["As", 0.1151, 0.375, 0.2258], ["As", 0.385, 0.125, 0.2258], ["As", 0.1151, 0.875, 0.2258], ["As", 0.385, 0.625, 0.2258], ["As", 0.6151, 0.375, 0.2258], ["As", 0.885, 0.125, 0.2258], ["As", 0.6151, 0.875, 0.2258], ["As", 0.885, 0.625, 0.2258], ["Ga", 0.0, 0.25, 0.1806], ["In", 0.25, 0.0, 0.1806], ["Ga", 0.0, 0.75, 0.1806], ["In", 0.25, 0.5, 0.1806], ["Ga", 0.5, 0.25, 0.1806], ["In", 0.75, 0.0, 0.1806], ["Ga", 0.5, 0.75, 0.1806], ["In", 0.75, 0.5, 0.1806], ["As", 0.1151, 0.125, 0.1355], ["As", 0.385, 0.375, 0.1355], ["As", 0.1151, 0.625, 0.1355], ["As", 0.385, 0.875, 0.1355], ["As", 0.6151, 0.125, 0.1355], ["As", 0.885, 0.375, 0.1355], ["As", 0.6151, 0.625, 0.1355], ["As", 0.885, 0.875, 0.1355], ["Ga", 0.008, 0.993, 0.0918], ["In", 0.2508, 0.2486, 0.0877], ["Ga", 0.9979, 0.4974, 0.0882], ["In", 0.2504, 0.7466, 0.0909], ["Ga", 0.5048, 0.9979, 0.0921], ["In", 0.7634, 0.2374, 0.0921], ["Ga", 0.5011, 0.5007, 0.0903], ["In", 0.7501, 0.7453, 0.0858], ["As", 0.1095, 0.3747, 0.0394], ["As", 0.414, 0.1371, 0.0513], ["As", 0.1136, 0.8688, 0.0453], ["As", 0.3857, 0.6308, 0.0434], ["As", 0.6334, 0.3734, 0.053], ["As", 0.9045, 0.1197, 0.0451], ["As", 0.6142, 0.8813, 0.0386], ["As", 0.8809, 0.6089, 0.0392], ["Ga", 0.988, 0.251, 0.9918], ["In", 0.2737, 0.0016, 0.0185], ["Ga", 0.0067, 0.7328, 0.9995], ["In", 0.234, 0.5224, 0.9995], ["Ga", 0.5688, 0.2567, 0.9954], ["In", 0.7634, 0.0136, 0.9982], ["Ga", 0.4585, 0.7933, 0.9969], ["In", 0.7574, 0.4578, 0.9912], ["N", 0.5838, 0.315, 0.517], ["Ti", 0.6236, 0.056, 0.6005], ["O", 0.2651, 0.6107, 0.789], ["O", 0.7473, 0.3248, 0.7067], ["Ti", 0.614, 0.0284, 0.7791], ["O", 0.9757, 0.392, 0.7227], ["O", 0.2911, 0.3393, 0.9537], ["O", 0.1142, 0.2055, 0.5691], ["O", 0.9089, 0.4789, 0.4989], ["Ti", 0.0165, 0.1748, 0.515], ["O", 0.0614, 0.5126, 0.7935], ["O", 0.8823, 0.1746, 0.8835], ["O", 0.3117, 0.0905, 0.9186], ["O", 0.123, 0.6555, 0.9725], ["Ti", 0.4141, 0.2694, 0.783], ["N", 0.5835, 0.3961, 0.9656], ["O", 0.2238, 0.508, 0.8679], ["Ti", 0.2008, 0.2053, 0.838], ["O", 0.5213, 0.571, 0.4884], ["O", 0.5874, 0.146, 0.4674], ["O", 0.7413, 0.6658, 0.5199], ["O", 0.2853, 0.9132, 0.8639], ["O", 0.7019, 0.912, 0.7564], ["Ti", 0.8315, 0.1767, 0.8298], ["N", 0.9184, 0.7197, 0.8015], ["O", 0.9349, 0.2006, 0.7884], ["O", 0.951, 0.0743, 0.5585], ["O", 0.7433, 0.5379, 0.9282], ["O", 0.4583, 0.2944, 0.8956], ["Ti", 0.0128, 0.067, 0.9049], ["Ti", 0.8534, 0.565, 0.5403], ["O", 0.1121, 0.1593, 0.65], ["Ti", 0.4651, 0.3102, 0.6098], ["O", 0.5546, 0.1831, 0.7904], ["O", 0.3134, 0.824, 0.7227], ["O", 0.9392, 0.9005, 0.7333], ["Ti", 0.2163, 0.8008, 0.674], ["Ti", 0.5154, 0.7916, 0.6431], ["Ti", 0.64, 0.9873, 0.8726], ["O", 0.4592, 0.7418, 0.8697], ["O", 0.4867, 0.9805, 0.8891], ["O", 0.3086, 0.897, 0.5594], ["N", 0.853, 0.1886, 0.5047], ["O", 0.7031, 0.5358, 0.692], ["O", 0.2315, 0.2881, 0.8826], ["Ti", 0.3262, 0.3776, 0.6955], ["O", 0.3824, 0.3742, 0.5677], ["Ti", 0.2282, 0.2956, 0.5453], ["O", 0.7637, 0.9226, 0.6749], ["Ti", 0.4567, 0.8554, 0.7405], ["Ti", 0.2667, 0.918, 0.9198], ["O", 0.196, 0.4512, 0.7096], ["O", 0.2343, 0.6566, 0.556], ["O", 0.3565, 0.218, 0.5158], ["Ti", 0.1528, 0.6218, 0.9142], ["Ti", 0.0117, 0.6717, 0.6161], ["O", 0.2882, 0.5435, 0.9369], ["Ti", 0.2385, 0.7483, 0.7688], ["O", 0.69, 0.1361, 0.6441], ["O", 0.9727, 0.0054, 0.6362], ["O", 0.3474, 0.2678, 0.7337], ["O", 0.5589, 0.3585, 0.7478], ["O", 0.5362, 0.7956, 0.6989], ["O", 0.3878, 0.8093, 0.7917], ["Ti", 0.5118, 0.1702, 0.5203], ["O", 0.3533, 0.8976, 0.9729], ["Ti", 0.038, 0.2743, 0.7576], ["Ti", 0.215, 0.4797, 0.8135], ["N", 0.1211, 0.5989, 0.4784], ["O", 0.8357, 0.9435, 0.487], ["O", 0.8709, 0.0234, 0.9405], ["N", 0.1325, 0.7012, 0.721], ["O", 0.48, 0.1592, 0.9646], ["O", 0.1092, 0.815, 0.792], ["Ti", 0.8297, 0.4759, 0.7196], ["O", 0.4512, 0.7381, 0.5611], ["O", 0.0538, 0.1926, 0.9409], ["O", 0.7383, 0.0522, 0.8277], ["O", 0.7129, 0.3261, 0.899], ["O", 0.1673, 0.4307, 0.5536], ["O", 0.4662, 0.5118, 0.8965], ["Ti", 0.589, 0.4314, 0.6943], ["O", 0.8941, 0.1129, 0.6985], ["Ti", 0.3357, 0.4014, 0.9039], ["Ti", 0.3058, 0.7667, 0.586], ["O", 0.2716, 0.7486, 0.9185], ["N", 0.3545, 0.7794, 0.6428], ["Ti", 0.4243, 0.8701, 0.8453], ["Ti", 0.9151, 0.559, 0.7975], ["O", 0.864, 0.3179, 0.9648], ["Ti", 0.8042, 0.9798, 0.7238], ["Ti", 0.4081, 0.6576, 0.9139], ["Ti", 0.9939, 0.7639, 0.7516], ["O", 0.8982, 0.2431, 0.6272], ["O", 0.497, 0.7018, 0.9537], ["O", 0.0958, 0.1075, 0.8598], ["O", 0.125, 0.9655, 0.9293], ["Ti", 0.5725, 0.6598, 0.5301], ["O", 0.143, 0.2731, 0.4978], ["O", 0.5814, 0.8115, 0.5069], ["O", 0.14, 0.3102, 0.8005], ["O", 0.6407, 0.1209, 0.9011], ["O", 0.5523, 0.9324, 0.6183], ["O", 0.8656, 0.5149, 0.8481], ["O", 0.7111, 0.8832, 0.9042], ["Ti", 0.7737, 0.2165, 0.9273], ["O", 0.1563, 0.9403, 0.683], ["O", 0.8846, 0.7298, 0.885], ["N", 0.5616, 0.5257, 0.5632], ["O", 0.3311, 0.1628, 0.813], ["O", 0.7929, 0.4721, 0.7708], ["O", 0.5628, 0.9335, 0.8221], ["N", 0.5828, 0.3917, 0.6383], ["O", 0.7889, 0.51, 0.5875], ["O", 0.2039, 0.1508, 0.9944], ["Ti", 0.8502, 0.9108, 0.6294], ["Ti", 0.4808, 0.4265, 0.5231], ["O", 0.1406, 0.7574, 0.6243], ["Ti", 0.8084, 0.0529, 0.5301], ["O", 0.3516, 0.303, 0.6468], ["O", 0.1, 0.1568, 0.7319], ["O", 0.5054, 0.1685, 0.5881], ["Ti", 0.0022, 0.7922, 0.8441], ["O", 0.3494, 0.3943, 0.8072], ["O", 0.6043, 0.6729, 0.6271], ["O", 0.9014, 0.8017, 0.9652], ["Ti", 0.6065, 0.437, 0.9153], ["Ti", 0.0087, 0.1474, 0.6075], ["O", 0.7184, 0.1208, 0.7449], ["O", 0.4393, 0.48, 0.698], ["O", 0.7387, 0.288, 0.814], ["O", 0.6534, 0.0848, 0.5431], ["O", 0.3794, 0.4147, 0.4735], ["O", 0.77, 0.9703, 0.5875], ["O", 0.8941, 0.7644, 0.6274], ["N", 0.9892, 0.627, 0.5622], ["Ti", 0.6453, 0.5278, 0.6098], ["Ti", 0.0626, 0.0628, 0.6874], ["O", 0.0559, 0.0639, 0.4828], ["O", 0.7, 0.1709, 0.9774], ["O", 0.9584, 0.9267, 0.8745], ["Ti", 0.6752, 0.2678, 0.7638], ["Ti", 0.8025, 0.2103, 0.6692], ["Ti", 0.4243, 0.8677, 0.519], ["Ti", 0.8723, 0.5772, 0.8978], ["Ti", 0.4722, 0.1421, 0.9122], ["Ti", 0.2201, 0.2002, 0.9446], ["O", 0.3448, 0.8087, 0.4802], ["O", 0.4884, 0.0015, 0.7459], ["O", 0.0128, 0.5457, 0.9169], ["O", 0.104, 0.7101, 0.8697], ["Ti", 0.0729, 0.5455, 0.7081], ["O", 0.9275, 0.6086, 0.7318], ["O", 0.0293, 0.5589, 0.6562], ["Ti", 0.1248, 0.5725, 0.5343], ["Ti", 0.8605, 0.8686, 0.918], ["O", 0.4544, 0.0126, 0.4999]]}, "structure_after_r2scan": {"lattice_angstrom": [[11.782, 0.0, 0.0], [0.0, 11.782, 0.0], [0.0, 0.0, 32.614]], "sites_fractional": [["Ga", 0.9577, 0.9929, 0.4484], ["In", 0.2828, 0.2731, 0.4531], ["Ga", 0.0042, 0.521, 0.4529], ["In", 0.2198, 0.7238, 0.4496], ["Ga", 0.5132, 0.0193, 0.4454], ["In", 0.7333, 0.2535, 0.4684], ["Ga", 0.4745, 0.4998, 0.4382], ["In", 0.7443, 0.7867, 0.4692], ["As", 0.1095, 0.3717, 0.4101], ["As", 0.3798, 0.129, 0.404], ["As", 0.0967, 0.8711, 0.4087], ["As", 0.3693, 0.6341, 0.3991], ["As", 0.6199, 0.3744, 0.4085], ["As", 0.8657, 0.1413, 0.4075], ["As", 0.6167, 0.8718, 0.4078], ["As", 0.8718, 0.6436, 0.4132], ["Ga", 0.999, 0.2481, 0.3628], ["In", 0.2403, 0.9941, 0.3633], ["Ga", 0.9926, 0.7464, 0.3621], ["In", 0.239, 0.4902, 0.3606], ["Ga", 0.5038, 0.252, 0.3613], ["In", 0.7494, 0.001, 0.362], ["Ga", 0.5009, 0.7519, 0.3602], ["In", 0.7532, 0.5052, 0.3643], ["As", 0.1151, 0.125, 0.3161], ["As", 0.385, 0.375, 0.3161], ["As", 0.1151, 0.625, 0.3161], ["As", 0.385, 0.875, 0.3161], ["As", 0.6151, 0.125, 0.3161], ["As", 0.885, 0.375, 0.3161], ["As", 0.6151, 0.625, 0.3161], ["As", 0.885, 0.875, 0.3161], ["Ga", 0.0, 0.0, 0.2709], ["In", 0.25, 0.25, 0.2709], ["Ga", 0.0, 0.5, 0.2709], ["In", 0.25, 0.75, 0.2709], ["Ga", 0.5, 0.0, 0.2709], ["In", 0.75, 0.25, 0.2709], ["Ga", 0.5, 0.5, 0.2709], ["In", 0.75, 0.75, 0.2709], ["As", 0.1151, 0.375, 0.2258], ["As", 0.385, 0.125, 0.2258], ["As", 0.1151, 0.875, 0.2258], ["As", 0.385, 0.625, 0.2258], ["As", 0.6151, 0.375, 0.2258], ["As", 0.885, 0.125, 0.2258], ["As", 0.6151, 0.875, 0.2258], ["As", 0.885, 0.625, 0.2258], ["Ga", 0.0, 0.25, 0.1806], ["In", 0.25, 0.0, 0.1806], ["Ga", 0.0, 0.75, 0.1806], ["In", 0.25, 0.5, 0.1806], ["Ga", 0.5, 0.25, 0.1806], ["In", 0.75, 0.0, 0.1806], ["Ga", 0.5, 0.75, 0.1806], ["In", 0.75, 0.5, 0.1806], ["As", 0.1151, 0.125, 0.1355], ["As", 0.385, 0.375, 0.1355], ["As", 0.1151, 0.625, 0.1355], ["As", 0.385, 0.875, 0.1355], ["As", 0.6151, 0.125, 0.1355], ["As", 0.885, 0.375, 0.1355], ["As", 0.6151, 0.625, 0.1355], ["As", 0.885, 0.875, 0.1355], ["Ga", 0.0061, 0.9964, 0.0923], ["In", 0.254, 0.2456, 0.0882], ["Ga", 0.0016, 0.496, 0.0891], ["In", 0.2492, 0.7456, 0.09], ["Ga", 0.507, 0.9966, 0.0922], ["In", 0.7554, 0.2458, 0.0902], ["Ga", 0.4988, 0.5029, 0.09], ["In", 0.7496, 0.7453, 0.0865], ["As", 0.1102, 0.3705, 0.0397], ["As", 0.4186, 0.1365, 0.051], ["As", 0.113, 0.8745, 0.0459], ["As", 0.3838, 0.6272, 0.0412], ["As", 0.629, 0.3837, 0.0456], ["As", 0.902, 0.1226, 0.0458], ["As", 0.6174, 0.8787, 0.0383], ["As", 0.8853, 0.6099, 0.0411], ["Ga", 0.9913, 0.2463, 0.9924], ["In", 0.2764, 0.0012, 0.0186], ["Ga", 0.0068, 0.7383, 0.0025], ["In", 0.2513, 0.4938, 0.9961], ["Ga", 0.5761, 0.2441, 0.994], ["In", 0.7768, 0.9999, 0.9981], ["Ga", 0.4595, 0.792, 0.9969], ["In", 0.7772, 0.4646, 0.9895], ["N", 0.5948, 0.3044, 0.5159], ["Ti", 0.6342, 0.0485, 0.6029], ["O", 0.2908, 0.6069, 0.7843], ["O", 0.7629, 0.3193, 0.7075], ["Ti", 0.6305, 0.0174, 0.7803], ["O", 0.981, 0.3858, 0.7259], ["O", 0.2968, 0.3444, 0.954], ["O", 0.1302, 0.1963, 0.5734], ["O", 0.9176, 0.474, 0.4998], ["Ti", 0.0297, 0.1579, 0.5185], ["O", 0.084, 0.5177, 0.7835], ["O", 0.8697, 0.1703, 0.8913], ["O", 0.3106, 0.0894, 0.9177], ["O", 0.1318, 0.6707, 0.9768], ["Ti", 0.4023, 0.2289, 0.7787], ["N", 0.6365, 0.348, 0.9507], ["O", 0.2723, 0.473, 0.8537], ["Ti", 0.1892, 0.2029, 0.8415], ["O", 0.5334, 0.5606, 0.4874], ["O", 0.6025, 0.1312, 0.4687], ["O", 0.752, 0.6597, 0.5208], ["O", 0.2956, 0.9063, 0.864], ["O", 0.729, 0.9038, 0.7622], ["Ti", 0.8027, 0.2207, 0.8384], ["N", 0.9356, 0.7174, 0.8002], ["O", 0.9223, 0.2315, 0.8015], ["O", 0.9647, 0.0623, 0.5617], ["O", 0.7586, 0.5328, 0.9249], ["O", 0.4442, 0.2831, 0.8871], ["Ti", 0.0029, 0.067, 0.9075], ["Ti", 0.8636, 0.5583, 0.5417], ["O", 0.1181, 0.1497, 0.6572], ["Ti", 0.4694, 0.301, 0.6128], ["O", 0.549, 0.1649, 0.7849], ["O", 0.3318, 0.8131, 0.7231], ["O", 0.9592, 0.8999, 0.7306], ["Ti", 0.2312, 0.796, 0.675], ["Ti", 0.5314, 0.7813, 0.6449], ["Ti", 0.6458, 0.9979, 0.8736], ["O", 0.471, 0.7356, 0.8707], ["O", 0.4914, 0.9833, 0.889], ["O", 0.3197, 0.8897, 0.5605], ["N", 0.8676, 0.1768, 0.5072], ["O", 0.7115, 0.5306, 0.6931], ["O", 0.2185, 0.2845, 0.8868], ["Ti", 0.3451, 0.3637, 0.7036], ["O", 0.3901, 0.364, 0.5703], ["Ti", 0.2413, 0.2858, 0.547], ["O", 0.7732, 0.9083, 0.6763], ["Ti", 0.4755, 0.8354, 0.742], ["Ti", 0.2722, 0.9219, 0.9201], ["O", 0.2128, 0.4367, 0.7167], ["O", 0.243, 0.6493, 0.5566], ["O", 0.375, 0.2179, 0.5166], ["Ti", 0.1596, 0.6441, 0.9231], ["Ti", 0.0298, 0.6603, 0.619], ["O", 0.2826, 0.5433, 0.9305], ["Ti", 0.253, 0.7444, 0.7687], ["O", 0.7001, 0.1311, 0.6454], ["O", 0.9865, 0.9922, 0.6393], ["O", 0.3399, 0.2207, 0.7296], ["O", 0.5474, 0.3251, 0.7313], ["O", 0.5551, 0.7742, 0.7007], ["O", 0.4006, 0.8055, 0.7936], ["Ti", 0.5255, 0.1589, 0.5214], ["O", 0.3576, 0.8992, 0.9732], ["Ti", 0.0287, 0.2713, 0.7634], ["Ti", 0.2403, 0.4654, 0.8006], ["N", 0.1231, 0.6003, 0.4789], ["O", 0.8438, 0.9355, 0.4882], ["O", 0.8921, 0.0015, 0.9443], ["N", 0.1482, 0.6976, 0.7209], ["O", 0.4724, 0.1667, 0.9628], ["O", 0.1236, 0.8134, 0.7921], ["Ti", 0.838, 0.4782, 0.7206], ["O", 0.4597, 0.7288, 0.5598], ["O", 0.0567, 0.1878, 0.9425], ["O", 0.7305, 0.0809, 0.8297], ["O", 0.7315, 0.3287, 0.8798], ["O", 0.1792, 0.421, 0.5493], ["O", 0.4825, 0.5, 0.9014], ["Ti", 0.5883, 0.4333, 0.6914], ["O", 0.8991, 0.1045, 0.6986], ["Ti", 0.3398, 0.3967, 0.8992], ["Ti", 0.3193, 0.7588, 0.5864], ["O", 0.2864, 0.7502, 0.92], ["N", 0.3714, 0.7732, 0.6432], ["Ti", 0.435, 0.8656, 0.8466], ["Ti", 0.9365, 0.5586, 0.796], ["O", 0.8685, 0.3185, 0.9652], ["Ti", 0.8164, 0.9706, 0.7238], ["Ti", 0.4175, 0.6521, 0.9139], ["Ti", 0.0106, 0.7615, 0.7505], ["O", 0.9126, 0.2321, 0.6272], ["O", 0.5015, 0.6976, 0.9546], ["O", 0.0847, 0.1063, 0.8605], ["O", 0.1309, 0.9607, 0.9293], ["Ti", 0.5823, 0.6509, 0.5286], ["O", 0.1576, 0.2513, 0.4997], ["O", 0.5889, 0.8009, 0.5054], ["O", 0.1436, 0.3093, 0.8013], ["O", 0.6345, 0.134, 0.9018], ["O", 0.5651, 0.9227, 0.6205], ["O", 0.9055, 0.5058, 0.8476], ["O", 0.7187, 0.8944, 0.9044], ["Ti", 0.7591, 0.235, 0.931], ["O", 0.1716, 0.9341, 0.6868], ["O", 0.89, 0.7248, 0.8816], ["N", 0.5679, 0.515, 0.5613], ["O", 0.3185, 0.151, 0.8171], ["O", 0.8043, 0.4906, 0.7718], ["O", 0.5787, 0.9278, 0.8248], ["N", 0.5908, 0.3863, 0.6365], ["O", 0.7989, 0.4956, 0.587], ["O", 0.2091, 0.1515, 0.9946], ["Ti", 0.8639, 0.8984, 0.6313], ["Ti", 0.488, 0.4123, 0.5229], ["O", 0.1571, 0.7514, 0.6258], ["Ti", 0.8205, 0.0431, 0.5328], ["O", 0.361, 0.3018, 0.6523], ["O", 0.08, 0.1429, 0.741], ["O", 0.5146, 0.1598, 0.5905], ["Ti", 0.0187, 0.7935, 0.8433], ["O", 0.3649, 0.3791, 0.7851], ["O", 0.6153, 0.6633, 0.6249], ["O", 0.9007, 0.7823, 0.9634], ["Ti", 0.6354, 0.4334, 0.9063], ["Ti", 0.0254, 0.1356, 0.6114], ["O", 0.7238, 0.1065, 0.7419], ["O", 0.4433, 0.4855, 0.6977], ["O", 0.713, 0.3049, 0.8022], ["O", 0.666, 0.0771, 0.5457], ["O", 0.3848, 0.411, 0.4735], ["O", 0.7823, 0.9607, 0.5903], ["O", 0.9103, 0.752, 0.6295], ["N", 0.0016, 0.615, 0.5653], ["Ti", 0.6539, 0.5182, 0.6069], ["Ti", 0.0679, 0.0497, 0.6934], ["O", 0.0634, 0.0473, 0.4852], ["O", 0.7053, 0.1534, 0.9776], ["O", 0.9642, 0.9206, 0.8749], ["Ti", 0.6664, 0.251, 0.755], ["Ti", 0.8144, 0.206, 0.6694], ["Ti", 0.4324, 0.8588, 0.519], ["Ti", 0.8938, 0.5745, 0.8964], ["Ti", 0.4701, 0.1414, 0.9103], ["Ti", 0.2251, 0.2019, 0.9451], ["O", 0.3499, 0.8029, 0.4807], ["O", 0.5107, 0.9792, 0.7452], ["O", 0.0252, 0.5501, 0.9214], ["O", 0.1126, 0.7106, 0.8718], ["Ti", 0.0911, 0.5366, 0.7124], ["O", 0.9431, 0.6092, 0.7297], ["O", 0.0516, 0.5477, 0.6592], ["Ti", 0.1347, 0.5667, 0.5343], ["Ti", 0.8665, 0.8564, 0.9166], ["O", 0.4624, 0.0055, 0.5007]]}, "definitions": "The barrier for holes is the channel's valence edge less the insulator's, and that for electrons is the insulator's conduction edge less the channel's. By our own rule, the glass's valence edge passes over one filled level for every 20 anions, which in oxides usually puts it 0.2 to 0.7 eV under the highest, and with nitrogen can put it further. Its conduction edge passes over up to as many empty levels that are spread over fewer than ten atoms.", "run_times": ["r²SCAN and HSE06 on the channel's crystal in our DFT code (8 atoms): 279 s on 16 vCPUs (AMD EPYC).", "melt, quench and vibrations of the glass with PET-MAD, 6 runs (105 atoms): 2,280 to 2,873 s each on 4 vCPUs (AMD EPYC).", "r²SCAN relaxation of the glass in our DFT code, 6 runs (105 atoms): 161 to 489 s each on 16 vCPUs (AMD EPYC).", "levels of the glass in our DFT code, once with HSE06 and twice with dielectric-dependent PBE0, 6 runs (105 atoms): 326 to 529 s each on 16 vCPUs (AMD EPYC, Intel Xeon).", "melt and quench of the insulator on the channel with PET-MAD, 10 runs (245 atoms): 567 to 1,699 s each on 16 vCPUs (AMD EPYC, Intel Xeon).", "r²SCAN relaxation of the stack in our DFT code, 10 runs (245 atoms): 307 to 606 s each on 16 vCPUs (AMD EPYC, Intel Xeon)."]}